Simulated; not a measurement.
{"formula": "CoAlPaO6", "space_group": "P312", "property": "band gap", "method": {"name": "HSE06, without phonons or spin–orbit coupling, but for the values that name the coupling", "program": "dft", "known_error": "In our tests on 44 magnetic insulators of 3d metals, HSE06 missed the measured gap, mostly an edge of absorption, by 0.7 eV on average, and was usually too wide."}, "notes": ["Whether the gap is direct is judged in the zone of the magnetic cell, which is twice as large as the crystal's primitive cell and folds its bands.", "Excitations within a partly filled d shell can absorb light far below this gap.", "That is with the moments along c, and is only an estimate, since a magnet's band edges may be other states in the two methods.", "The remaining notes are on the crystal's structure and ground state.", "Few compounds of Pa have been made, so a missing competing phase is likelier than usual.", "r²SCAN+U can choose the wrong magnetic order, or give one to a crystal that really has none."], "values": {"band_gap_eV": 2.82, "gap_type": "indirect", "least_direct_gap_eV": 2.89, "band_gap_with_spin_orbit_eV": 2.78, "sizes_of_the_largest_moments_within_atomic_spheres_μB": {"Co": 1.0}}, "structure": {"cell": {"a": 4.873, "c": 4.733}, "sites": [["Co", "1a", 0, 0, 0], ["Al", "1c", "1/3", "2/3", 0], ["Pa", "1f", "2/3", "1/3", 0.5], ["O", "6l", 0.0228, 0.3305, 0.7815]], "relaxed_in": "r²SCAN+U (U = 2.3 eV on Co)", "starting_structure": "a calculated one from the Alexandria database"}, "ground_state": {"method": "r²SCAN+U", "program": "dft", "energy_above_hull_meV_per_atom": 61, "band_gap_eV": 1.66, "band_gap_with_spin_orbit_eV": 1.62, "magnetic_order": "antiferromagnetic"}, "notes_on_the_results": {"notes": ["The gap with spin–orbit coupling is HSE06's, less the 0.04 eV that the coupling takes from the gap in r²SCAN+U on this structure."]}, "run_times": {"this_property": ["HSE06 single point with band energies (18 atoms, 36 k-points, bands at 6 k-points, spin-polarised): 5.9 min on 16 vCPUs (Intel Xeon)."]}}